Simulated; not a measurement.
{"formula": "MgS", "space_group": "P6_3mc", "property": "band gap under pressure", "method": {"name": "r²SCAN, from cells of slightly less and more volume with the shape and atoms relaxed, at 0 K", "program": "dft", "known_error": "In our tests of r²SCAN on nine mostly stiff crystals without moments, the gap's dE/d ln V was on average 1.0 eV from the measured one and its dE/dP 7 meV per GPa, though a soft crystal's error per GPa can be many times that."}, "notes": ["The remaining notes are on the crystal's structure and ground state.", "The gap in r²SCAN is typically 20 to 30% too narrow, by our tests."], "values": {"gap_slope_with_pressure_meV_per_GPa": 88.0, "gap_slope_with_log_volume_eV": -5.27, "least_direct_gap_slope_with_log_volume_eV": -5.27, "hydrostatic_bulk_modulus_GPa": 59.9}, "measured": ["Measured on MgS (Fm-3m): bulk modulus 78.9 GPa.", "Measured on MgS (Fm-3m): bulk modulus 78.9 GPa (powder, high-pressure equation of state)."], "structure": {"cell": {"a": 4.011, "c": 19.543}, "sites": [["Mg", "2a", 0, 0, 0], ["Mg", "2b", "1/3", "2/3", 0.166], ["Mg", "2b", "1/3", "2/3", 0.833], ["S", "2a", 0, 0, 0.1253], ["S", "2b", "1/3", "2/3", 0.2916], ["S", "2b", "1/3", "2/3", 0.9586]], "relaxed_in": "r²SCAN", "starting_structure": "a calculated one from the Alexandria database"}, "ground_state": {"method": "r²SCAN", "program": "dft", "energy_above_hull_meV_per_atom": 29, "band_gap_eV": 4.14, "magnetic_order": "none"}, "notes_on_the_results": {"notes": ["With 2% less and more volume (steps of 0.02 in ln V), and the shape and atoms relaxed, the pressure changes by +1.25 and −1.15 GPa, which is a bulk modulus of 59.9 GPa. Each 1% of volume changes a by 0.33% and c by 0.34%.", "The r²SCAN gap changes by +106 meV when squeezed and by −105 meV when stretched, so dE/d ln V is −5.27 eV and dE/dP is 88.0 meV per GPa.", "The gap stays direct, so the least direct gap has nearly the same slope.", "The remaining notes are on the crystal's structure and ground state.", "The crystal lies 29 meV per atom above another structure of this formula, a measured one (COD 9008672) in space group Fm-3m."]}, "run_times": {"this_property": ["r²SCAN relaxation in a fixed cell, 5 runs (12 atoms, 162 k-points): from 5 s (1 step) to 10 s (3 steps) on 16 vCPUs (AMD EPYC), summing to 40 s.", "r²SCAN single point with band energies, 3 runs (12 atoms, 72 k-points): from 8 s (bands at 26 k-points) to 17 s (bands at 24 k-points) on 4 vCPUs (AMD EPYC), summing to 38 s.", "Together these used 13 vCPU-minutes."]}}